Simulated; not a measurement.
{"formula": "La4SbAsS2", "space_group": "P2/m", "property": "plasma frequency and Fermi velocity", "method": {"name": "r²SCAN+rVV10", "program": "The DFT code and BoltzTraP2 26.3.1", "known_error": "In our tests on 28 metals, its plasma frequencies missed the measured ones by 13% in the median and were mostly too high, most of all in the magnets Fe and FeSn, at 1.7 and 2.6 times the measured."}, "notes": ["BoltzTraP2 interpolated the bands from 5016 irreducible k-points. The sums over the Fermi surface are at 300 K, without spin–orbit coupling. The plasma frequency is Drude's, unscreened. All electrons are taken to have one mean free path λ, which isn't calculated. Correlations that make electrons heavier are left out."], "values": {"plasma_frequency_eV": 3.49, "rms_fermi_velocity_1e5_m_per_s": 5.8, "resistivity_times_mean_free_path_1e-16_ohm_m2": 24.3, "lowest_plasma_frequency_eV": 3.29, "highest_plasma_frequency_eV": 3.75, "resistivity_times_mean_free_path_along_best_axis_1e-16_ohm_m2": 21.1, "resistivity_times_mean_free_path_along_worst_axis_1e-16_ohm_m2": 27.3}, "structure": {"cell": {"a": 7.433, "b": 4.337, "c": 7.537, "beta": 109.57}, "sites": [["La", "2m", 0.2571, 0, 0.7436], ["La", "2n", 0.2645, 0.5, 0.264], ["Sb", "1a", 0, 0, 0], ["As", "1f", 0, 0.5, 0.5], ["S", "1e", 0.5, 0.5, 0], ["S", "1g", 0.5, 0, 0.5]], "relaxed_in": "r²SCAN+rVV10", "starting_structure": "a calculated one from the Alexandria database"}, "ground_state": {"method": "r²SCAN+rVV10", "program": "dft", "energy_above_hull_meV_per_atom": 34, "magnetic_order": "none"}, "notes_on_the_results": {"notes": ["The plasma frequency is 3.75 eV normal to the bc plane, 3.39 along c and 3.29 along b, with a root mean square of 3.49. On their own k-mesh, these sums have 0.40 states per eV and atom at the Fermi level.", "The resistivity times λ is 21.1 × 10⁻¹⁶ Ω m² at 3° from the normal to the bc plane, 25.5 at 3° from c and 27.3 along b, with a harmonic mean of 24.3."]}, "run_times": {"this_property": ["r²SCAN+rVV10 single point with band energies, 11 runs (8 atoms, 224 k-points): from 12 s (bands at 100 k-points) to 56 s (bands at 1,672 k-points) on 16 vCPUs (AMD EPYC), summing to 4.9 min.", "BoltzTraP2, band interpolation and Boltzmann transport, 4 runs (8 atoms, 4 bands): from 3 s (273 irreducible k-points) to 14 s (1,776 irreducible k-points) on 4 vCPUs (AMD EPYC), summing to 25 s.", "BoltzTraP2, band interpolation and Boltzmann transport (8 atoms, 4 bands, 5,016 irreducible k-points): 54 s on 32 vCPUs (AMD EPYC).", "Together these used 1.8 vCPU-hours."]}}